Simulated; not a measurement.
{"formula": "ScZrP", "space_group": "Pnma", "property": "magnetic moments under pressure", "method": {"name": "r²SCAN, from cells of slightly less and more volume with the shape and atoms relaxed, at 0 K", "program": "dft", "known_error": "In our tests of r²SCAN on three strongly magnetic metals, the net moment's fall with pressure was within 12% of the measured one in two of them, but three times too small in YFe₂, and in 29 crystals whose d ln m/d ln V was 1 or more, another meta-GGA found no magnetic order in half, and typically differed by a factor of two in the rest."}, "caution": "Some of these results are doubtful; see the notes after them.", "structure": {"cell": {"a": 6.913, "b": 3.779, "c": 8.385}, "sites": [["Sc", "4c", 0.1356, 0.25, 0.0582], ["Zr", "4c", 0.038, 0.25, 0.6641], ["P", "4c", 0.2505, 0.25, 0.3585]], "relaxed_in": "r²SCAN", "starting_structure": "a calculated one from the Alexandria database"}, "values": {"log_moment_slope_with_log_volume": null, "hydrostatic_bulk_modulus_GPa": 121}, "ground_state": {"method": "r²SCAN", "program": "dft", "energy_above_hull_meV_per_atom": 57, "magnetic_order": "ferromagnetic", "kind_of_order_is_decided_in_this_method": false}, "notes_on_the_results": {"notes": ["With 2% less and more volume (steps of 0.02 in ln V), and the shape and atoms relaxed, in the same magnetic order, the pressure changes by +2.52 and −2.33 GPa, which is a bulk modulus of 121 GPa. Each 1% of volume changes a by 0.41%, b by 0.26% and c by 0.32%.", "The integral of the spin density's size, which is 0.05 μB per atom, changes by −5.40% when squeezed and by +2.44% when stretched. Those make no single slope, as where the spin state changes. The squeezed side alone gives a d ln m/d ln V of 2.70 and the stretched side 1.22, and neither counts as a result.", "The remaining notes are on the crystal's structure and ground state.", "Another structure of this formula, one from Alexandria in space group P-62m, lies 39 meV per atom below the crystal.", "The magnetic order is undecided, since the lowest states are too close to rank with confidence. DFT often gives a metal weak moments that the real one lacks, so this one's may not be real."]}, "run_times": {"this_property": ["r²SCAN relaxation in a fixed cell, 8 runs (12 atoms, 396 k-points, spin-polarised): from 19 s to 88 s (both of those: 3 steps) on 16 vCPUs, summing to 7.3 min."]}}